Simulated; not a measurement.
{"formula": "HoNiSn", "space_group": "P-62m", "property": "Mössbauer parameters", "of": {"nucleus": "119Sn"}, "method": {"name": "r²SCAN", "program": "our DFT code", "known_error": "In our tests its isomer shifts missed 27 measured ones by 0.12 mm/s on average, and its splittings were typically a quarter off, and too large for tin(II)."}, "notes": ["The parameters are for atoms at rest. Velocities are for the γ ray of 23.87 keV. The splitting has the sign of eQVzz, for the excited level's tabulated quadrupole moment Q of −132 mb (Stone, IAEA, INDC(NDS)-0833, 2021).", "The isomer shift is against CaSnO₃ or SnO₂, from the density at the nucleus by a straight line that is fitted to the measured shifts of 27 sites. How well it ranks similar crystals hasn't been tested. Any hyperfine field from the 4f moments of Ho is left out.", "Spin–orbit coupling is left out, which can move the gradients at and beside Sn. In our tests it moved some heavy elements' by next to nothing, and Bi's in Bi₂Se₃ by over half.", "The remaining notes are on the crystal's structure and ground state.", "A real form can lie above another if it is made at high pressure or temperature. DFT can also misrank two forms, as r²SCAN puts rutile above anatase, and hcp Co above bcc.", "Ho is calculated as trivalent, with its 4f electrons held in the core, so their moment and levels are left out. Its PAW file is pslibrary's, regenerated with an added f projector that was set by agreement with VASP.", "The ground state's values with spin–orbit coupling are our DFT code's without it, plus the changes that VASP finds in r²SCAN, since our DFT code can't add it with our PAW files that hold 4f electrons in the core."], "caution": "The crystal's structure or ground state is in some doubt; see the notes after the results.", "structure": {"cell": {"a": 7.202, "c": 3.897}, "sites": [["Ho", "3f", 0.4083, 0, 0], ["Ni", "1a", 0, 0, 0], ["Ni", "2d", "1/3", "2/3", 0.5], ["Sn", "3g", 0.7436, 0, 0.5]], "relaxed_in": "r²SCAN", "starting_structure": "a calculated one from the Materials Project"}, "values": {"sites": {"Sn": {"isomer_shift_mm_per_s": 1.65, "quadrupole_splitting_mm_per_s": -0.74, "Vzz_1e21_V_per_m2": 8.61, "asymmetry": 0.48, "Vzz_axis": "at right angles to c"}}}, "ground_state": {"method": "r²SCAN", "program": "our DFT code", "energy_above_hull_meV_per_atom": 9, "magnetic_order_without_4f_moments": "none"}, "notes_on_the_results": {"notes": ["By Löwdin's projections, Sn's valence shell holds 1.33 s and 3.09 p electrons, of which the p orbital along the axis of Vzz holds 0.94 electrons, and the two across it 1.07 each on average. These counts move charge from anions to cations, so they compare only between sites with like neighbours, and to about 0.03 electron. In our tests an imbalance of under 0.2 electron followed the gradient poorly. In a few test crystals an s electron was worth about +3.6 mm/s of shift, and a p electron −0.4.", "The remaining notes are on the crystal's structure and ground state.", "The crystal lies 9 meV per atom above another structure of this formula, one from the Materials Project in space group Pnma."]}, "run_times": {"this_property": ["Our DFT code, r²SCAN single point with electric field gradients (9 atoms, 3,024 k-points): 35 s on 16 vCPUs (AMD EPYC).", "Our DFT code, r²SCAN single point with electric field gradients (9 atoms, 1,296 k-points): 73 s on 4 vCPUs (AMD EPYC).", "Our DFT code, r²SCAN single point (9 atoms, 637 k-points): 43 s on 4 vCPUs (AMD EPYC).", "Together these used 17 vCPU-minutes."]}}